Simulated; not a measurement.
{"formula": "YMg14Ga", "space_group": "P-6m2", "property": "relaxed structure and formation energy", "method": {"name": "r²SCAN", "program": "dft", "known_error": "On alloys and other crystals with few anions or none in our tests, it missed measured formation enthalpies by 0.05 eV per atom and volumes by 1.5% on average. Its competing phases and elements may have used any of our builds. Put on one zero, their energies agreed within 0.13 meV per atom in nine of ten, but about one magnetic run in fifty ended in another state."}, "notes": ["A learned potential took the relaxation's first steps, and DFT finished it. No distortion of lower symmetry was looked for, except any that an order of spins or orbitals brings, so the crystal may be unstable against one.", "The hull is built from a list of measured and predicted phases of these elements, in the same method. Most of those were relaxed by a learned potential and then loosely by DFT, which in a few left the potential's cell as it was.", "In our tests the cohesive energies of 22 transition metals missed by 0.4 eV per atom on average, and a compound carries its elements' errors in proportion.", "The states at the Fermi level are averaged over about 0.1 eV.", "A label such as Mg1 counts that element's sites, in the structure's order.", "The formation energy is relative to hcp Y (ferromagnetic in r²SCAN, unlike the real metal; the moments lower that metal by about 40 meV per Y atom), hcp Mg and α-Ga.", "The relaxed crystal is itself among the listed phases, one from the Materials Project."], "values": {"formation_energy_eV_per_atom": -0.013, "energy_above_hull_meV_per_atom": 96, "cohesive_energy_eV_per_atom": 1.94, "band_gap_eV": 0.0, "states_at_fermi_level_per_eV_per_atom": 0.47, "unenhanced_sommerfeld_coefficient_mJ_per_K2_per_mol_of_atoms": 1.12, "density_g_per_cm3": 2.26, "volume_Å3_per_atom": 22.87, "magnetic_order": "none", "dimensions_of_bonding": 3, "is_polar": false, "nearest_neighbours_Å": {"Mg–Ga": 3.06, "Mg–Mg": 3.08, "Y–Mg": 3.21}, "neighbours": {"Y": "12 Mg (6 at 3.21 and 6 at 3.24 Å) [anticuboctahedron]", "Mg1": "12 Mg (3 at 3.12, 6 at 3.22 and 3 at 3.23 Å) [anticuboctahedron]", "Mg2": "10 Mg at 3.08 to 3.34 Å and 2 Y at 3.21 Å [anticuboctahedron]", "Mg3": "10 Mg at 3.09 to 3.28 Å and 2 Ga at 3.21 Å [anticuboctahedron]", "Mg4": "1 Ga at 3.06 Å, 10 Mg at 3.09 to 3.26 Å and 1 Y at 3.24 Å [anticuboctahedron]", "Ga": "12 Mg (6 at 3.06 and 6 at 3.21 Å) [anticuboctahedron]"}, "lowest_mixture_of_other_formulas": [{"formula": "Mg", "share_of_atoms": 0.812}, {"formula": "YMgGa", "space_group": "P-62m", "share_of_atoms": 0.188, "formation_energy_eV_per_atom": -0.58, "structure_is_from": "the Materials Project"}], "energy_above_that_mixture_meV_per_atom": 96}, "structure": {"cell": {"a": 6.424, "c": 10.236}, "sites": [["Y", "1a", 0, 0, 0], ["Mg", "2h", "1/3", "2/3", 0.2392], ["Mg", "3j", 0.5067, 0.4933, 0], ["Mg", "3k", 0.4963, 0.5037, 0.5], ["Mg", "6n", 0.8356, 0.1644, 0.2607], ["Ga", "1b", 0, 0, 0.5]], "relaxed_in": "r²SCAN", "before_relaxation": {"source": "a calculated one from the Alexandria database", "space_group": "P-6m2", "cell": {"a": 6.491, "c": 10.151}, "sites": [["Y", "1a", 0, 0, 0], ["Mg", "2h", "1/3", "2/3", 0.241], ["Mg", "3j", 0.5062, 0.4938, 0], ["Mg", "3k", 0.4958, 0.5042, 0.5], ["Mg", "6n", 0.8354, 0.1646, 0.2599], ["Ga", "1b", 0, 0, 0.5]]}}, "notes_on_the_results": {"notes": ["Another structure of this formula, one from the Materials Project in space group Amm2, lies 26 meV per atom below the crystal. That structure has a formation energy of −0.039 eV per atom and 22.7 Å³ per atom, and is listed with 16 atoms in its primitive cell. On its own mesh of k-points, that structure's gap is zero in r²SCAN.", "No lower state came from starting with parallel or opposed spins."]}, "run_times": {"relaxation_and_ground_state": ["The learned potential PET-MAD, first guess at the structure, which DFT may not use (16 atoms): 13 s on 4 vCPUs (Intel Xeon).", "r²SCAN single point, 4 runs (16 atoms): from 23 s (144 k-points, light settings) to 47 s (48 k-points, spin-polarised) on 4 vCPUs (Intel Xeon), summing to 2.0 min.", "r²SCAN single point, 4 runs: from 8 s (16 atoms, 847 k-points) to 47 s (32 atoms, 72 k-points, spin-polarised, light settings) on 16 vCPUs, summing to 2.1 min.", "r²SCAN relaxation (16 atoms, 144 k-points, 5 steps): 29 s on 16 vCPUs (Intel Xeon).", "r²SCAN single point with band energies (16 atoms, 144 k-points, bands at 74 k-points): 24 s on 16 vCPUs (Intel Xeon).", "Together these used 56 vCPU-minutes."]}}